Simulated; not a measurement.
{"formula": "Ce2Br5Cl", "space_group": "Pm", "property": "magnetic ground state among collinear orders", "method": {"name": "r²SCAN+U (U = 1 eV on Ce)", "program": "dft", "known_error": "On oxides and halides of Ce and uranium we have tested it on only two measured magnets, which are too few to give its error."}, "notes": ["The moments are spins alone, and a site's is that within a sphere whose radius is about 0.4 of its atom's shortest bond.", "A label such as Ce1 counts that element's sites, in the structure's order.", "In our tests on UO₂, CeO₂ and CeF₃, the gap in r²SCAN+U was about 1 to 3 eV too narrow (against the measured gaps in Chen and Kaltsoyannis, J. Phys. Chem. C 126, 11426, 2022; Lukens et al., Chemical Science, 2023; and Itoh et al., Journal of Luminescence, 2009)."], "caution": "Some of these results are doubtful; see the notes after them.", "structure": {"cell": {"a": 7.901, "b": 4.404, "c": 7.986, "beta": 118.58}, "sites": [["Ce", "1a", 0, 0, 0], ["Ce", "1b", 0.3296, 0.5, 0.6681], ["Br", "1a", 0.0481, 0, 0.4318], ["Br", "1a", 0.3682, 0, 0.9494], ["Br", "1a", 0.5856, 0, 0.6341], ["Br", "1b", 0.2788, 0.5, 0.2518], ["Br", "1b", 0.7525, 0.5, 0.037], ["Cl", "1b", 0.9864, 0.5, 0.7518]], "relaxed_in": "r²SCAN+U (U = 1 eV on Ce)", "starting_structure": "a calculated one from the Open Quantum Materials Database"}, "values": {"magnetic_order": "ferromagnetic", "kind_of_order_is_decided_in_this_method": false, "net_moment_μB_per_formula_unit": 2.0, "magnetisation_T": 0.096, "site_moments_μB": {"Ce1": 0.99, "Ce2": 1.0}, "list_of_orders": [{"order": "spins opposed in all of the Ce1–Ce1 pairs at 4.40 Å, half of the Ce1–Ce2 pairs at 5.03 Å, half at 5.15 Å and half at 5.18 Å", "energy_meV_per_magnetic_atom": -0.2}, {"order": "parallel spins", "energy_meV_per_magnetic_atom": 0}, {"order": "spins opposed in none of the Ce1–Ce1 pairs at 4.40 Å, all of the Ce1–Ce2 pairs at 5.03 Å, none at 5.15 Å and none at 5.18 Å", "energy_meV_per_magnetic_atom": 0.0}]}, "ground_state": {"method": "r²SCAN+U", "program": "dft", "energy_above_hull_meV_per_atom": 4}, "notes_on_the_results": {"notes": ["By their coarse meshes of k-points, the list's energies can be several meV off.", "The lowest orders that were compared lie within 1 meV per magnetic atom of each other, so in this method the crystal would order only below about 10 K, if at all, unless other pairs of spins couple more strongly.", "The magnetic order is undecided, since the lowest states are too close to rank with confidence. One of them has opposed spins and no net moment, and the values are for another.", "No state is clearly lower than this one, of those found from ten collinear starts. The list's distances and energies, per Ce, are from rougher runs with fewer k-points, on the structure relaxed from parallel spins. With the full k-points, and relaxed only where that promised a gain, the best other state lies 0.2 meV per Ce lower. That is so slight that parallel spins are shown by convention. The gap depends on the order: in r²SCAN+U and on the same k-points, another state, with opposed spins and no net moment, has a gap that is 0.08 eV wider. The list leaves out further states, from 0.0 up.", "The electrons with a U may settle in several states, and this is the lowest that a search found in this cell. The orbitals with a U have less symmetry than the starting structure, and the atoms were free to follow. The moment on Ce is the spin alone, without the orbital moment, which opposes the spin and is usually larger. A run that starts from free atoms' orbitals, with high parallel spins, ends instead in another insulating state. That lies 37 meV per atom above the lowest state that a search of the orbitals finds, with both on a starting guess that a learned potential had relaxed and DFT hadn't."]}}